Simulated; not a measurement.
{"formula": "C14H14CoN2O8", "space_group": "P-1", "property": "band gap", "method": {"name": "HSE06, without phonons or spin–orbit coupling", "program": "dft", "known_error": "In our tests on 44 magnetic insulators of 3d metals, HSE06 missed the measured gap, mostly an edge of absorption, by 0.7 eV on average, and was usually too wide."}, "notes": ["Whether the gap is direct is judged in the zone of the magnetic cell, which is twice as large as the crystal's primitive cell and folds its bands.", "Excitations within a partly filled d shell can absorb light far below this gap.", "The remaining notes are on the crystal's structure and ground state.", "r²SCAN+rVV10 can choose the wrong magnetic order, or give one to a crystal that really has none."], "values": {"band_gap_eV": 2.54, "gap_type": "direct", "least_direct_gap_eV": 2.54}, "structure": {"cell": {"a": 5.237, "b": 6.962, "c": 9.707, "alpha": 88.4, "beta": 83.15, "gamma": 75.44}, "sites": [["N", "2i", 0.1347, 0.3206, 0.8308], ["H", "2i", 0.2468, 0.5357, 0.0933], ["H", "2i", 0.2788, 0.0094, 0.4349], ["H", "2i", 0.3565, 0.3908, 0.3224], ["H", "2i", 0.3803, 0.8152, 0.8454], ["H", "2i", 0.446, 0.3125, 0.5113], ["H", "2i", 0.5177, 0.1861, 0.7498], ["H", "2i", 0.4761, 0.197, 0.0152], ["Co", "1a", 0, 0, 0], ["C", "2i", 0.0316, 0.4681, 0.5699], ["C", "2i", 0.0552, 0.9374, 0.691], ["C", "2i", 0.0677, 0.0183, 0.4405], ["C", "2i", 0.1058, 0.5592, 0.1856], ["C", "2i", 0.1599, 0.4845, 0.3143], ["C", "2i", 0.2843, 0.3548, 0.5942], ["C", "2i", 0.3318, 0.2823, 0.7244], ["O", "2i", 0.1033, 0.0117, 0.1988], ["O", "2i", 0.1749, 0.2317, 0.9515], ["O", "2i", 0.3009, 0.8609, 0.6857], ["O", "2i", 0.3609, 0.7941, 0.9475]], "relaxed_in": "r²SCAN+rVV10", "starting_structure": "a measured one from the Crystallography Open Database"}, "ground_state": {"method": "r²SCAN+rVV10", "program": "dft", "energy_above_hull_meV_per_atom": 268, "band_gap_eV": 0.93, "magnetic_order": "antiferromagnetic"}, "notes_on_the_results": {"notes": ["The remaining notes are on the crystal's structure and ground state.", "Its volume ends 6% smaller than in the measured structure from which it began. The calculation leaves out thermal and zero-point expansion."]}, "run_times": {"this_property": ["HSE06 single point with band energies (78 atoms, 12 k-points, bands at 7 k-points, spin-polarised): 1.9 min on 32 vCPUs (AMD EPYC)."]}}